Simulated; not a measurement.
{"fragment": "W(C2H4)F5", "formula": "WC2H4F5", "face": "W(110)", "about": "Part of a network of reactions for the thermal atomic layer deposition of W on itself. The slab was cut from the crystal at rev-vdW-DF2's lattice (a = 3.172 Å), and is 6.7 Å thick, with its lowest 50% of atoms held. In rev-vdW-DF2's tests of this slab with Cl, CO and an adatom, a finer k-mesh than the energies' moved an energy of adsorption by up to 0.04 eV (2.1%), a wider cell (where the site was the same) by 0.010 eV (0.5%), and more held layers by 0.02 eV (0.8%), where the percentages are of those energies' mean size.", "method": "Plane-wave PAW DFT. rev-vdW-DF2 made the structures and vibrations, from starts that learned potentials proposed, and r²SCAN+rVV10, optB88-vdW and RPBE are single points on those structures. optB88-vdW is close kin to rev-vdW-DF2, so their agreement shows little, and RPBE has no dispersion, so it binds large fragments too weakly. A star marks what is adsorbed. Each fragment is alone in its cell on a clean face, where a film that grows is crowded and rough. Energies are electronic, with no zero-point energy unless they say so. The slab is W64, with its lowest 32 atoms held, in a cell of 1.14 nm² by 25 Å, with a dipole correction. Its k-mesh is 3×3 for structures and 3×3 for energies, which are extrapolated from a Gaussian smearing of 0.2 eV. Each energy had a search for lower electronic states. rev-vdW-DF2's also tested for a magnet, and the other methods have spin only where it found one. Free molecules and solids were relaxed in rev-vdW-DF2 too, in cells and meshes of their own, and each method has one cutoff for them and the slab. Atoms count as bonded within 1.22 times the sum of their covalent radii plus 0.1 Å, and hollows of different stacking aren't told apart. Wavenumbers are with the slab held still, so by the reduced mass the stretch of a bond to one of its atoms is too low, by up to about half where that atom is much the lighter.", "search": "The learned potential PET-MAD relaxed 112 starts, which were made by docking it at random sites. It then tried 96 changes to the lowest. Another learned potential relaxed 144 more starts. DFT relaxed 4 of the proposed structures.", "known_errors": ["Against 9 binding energies of H, O and small molecules on Ru, Rh and Ir, derived from measurements, the mean absolute error was 0.33 eV (29% of the mean size) in rev-vdW-DF2, 0.49 (43%) in r²SCAN+rVV10, 0.33 (29%) in optB88-vdW and 0.29 (25%) in RPBE. In rev-vdW-DF2, all of them were too strong. RPBE's error is mostly that of NH₃ and two alkanes, which it binds too weakly or not at all. In rev-vdW-DF2, 7 differences between them of over 0.2 eV (0.61 on average) were 25% off, and 100% had the right sign. So rev-vdW-DF2 missed our pass mark (0.2 eV and 25%, with differences under 50% off and 85% right in sign). Trends between faces are barely tested. No measured case had a halogen, a precursor or a large ligand, or was on Mo or a compound.", "In all 26 whole reactions that were checked against tabulated enthalpies (of metal halides, carbonyls and RuO₄), all four methods put the way from the gaseous precursor to the film too far uphill, by a mean 1.6 to 1.9 eV a molecule (47% to 57% of the mean size). Their spread doesn't show this error, and how it's shared among the steps is unknown.", "A random 75 early fragments were searched again, about three times as hard and from another seed. In rev-vdW-DF2 that found a state over 0.1 eV lower (3% of a mean formation energy) in 6 of them, by at most 0.8 eV. The larger ones among them had had about 50 to 65 starts on PET-MAD, where later ones have 112."], "first_starts_that_became_something_else_on_PET-MAD": {"W(C2H4)F4* + F*": 22, "W(C2H4)F3* + 2 F*": 19, "W(CH2CH)F3* + 2 F* + H*": 3, "WF5* + C2H4*": 2}, "formation_energy_eV": {"reaction": "W(solid) + 2 CH4(g) + 5 HF(g) → W(C2H4)F5* + 4.5 H2(g)", "rev-vdW-DF2": -3.07, "r²SCAN+rVV10": -3.76, "optB88-vdW": -3.38, "RPBE": -0.6, "range": "3.16 eV, 117% of their mean size (0.69 eV without RPBE)", "signs": "agree"}, "in_rev-vdW-DF2": {"bonded": "W to 4 W; C to 2 W; H to 1 W (×2); C to 3 W; F to 1 W (×3)", "bonds_to_the_slab_Å": {"W1–W(s)": [2.66, 2.92, 3.03, 3.31], "C2–W(s)": [2.21, 2.47], "H3–W(s)": [2.02], "C5–W(s)": [2.25, 2.47, 2.53], "H6–W(s)": [2.02], "F8–W(s)": [2.15], "F10–W(s)": [2.1], "F12–W(s)": [2.19]}, "own_bonds_Å": {"C2–H3": 1.17, "C2–C5": 1.51, "C5–H6": 1.17, "W1–F8": 2.0, "W1–F9": 1.9, "W1–F10": 2.1, "W1–F11": 1.94, "W1–F12": 2.02}, "bader_charge_e": -1.92, "bader_charges_e": {"W1": 2.1, "C2": -0.41, "C5": -0.48, "F8": -0.66, "F9": -0.62, "F10": -0.69, "F11": -0.62, "F12": -0.67}, "work_function_eV": {"clean": 5.02, "with_it": 5.5}, "d_band_centre_of_the_bonded_atoms_when_clean_eV": 0.0, "largest_move_of_a_slab_atom_Å": 0.12, "wavenumbers_cm-1": "54 66 104 115 143 163 172 211 238 251 280 289 311 341 355 380 418 430 454 469 481 550 587 621 745 849 958 1007 1057 1114 1354 1471 2249 2278 2822 2944", "poses_and_their_eV_above_it_on_the_structures_mesh": [["W to 4 W; C to 2 W; H to 1 W (×2); C to 3 W; F to 1 W (×3)", 0.0], ["W to 4 W; C to 2 W (×2); H to 1 W (×2); F to 1 W (×3)", 0.19], ["W to 4 W; F to 2 W; F to 1 W (×3)", 0.56]], "structure_Å": "W1 0.00 0.00 2.32; C2 -2.21 -1.48 1.92; H3 -3.37 -1.47 1.98; H4 -2.03 -1.03 2.92; C5 -1.71 -2.90 1.73; H6 -2.57 -3.65 1.96; H7 -0.93 -3.22 2.45; F8 0.92 1.77 2.19; F9 0.16 -1.68 3.19; F10 -1.61 1.34 2.17; F11 -0.47 0.52 4.13; F12 1.96 -0.51 2.23; W(s) -1.00 -1.08 0.11; W(s) -1.89 1.57 0.10; W(s) 1.79 -1.01 0.10; W(s) 0.89 1.60 0.05; W(s) -3.76 -1.00 0.06; W(s) -2.85 -3.69 -0.05; W(s) -0.08 -3.65 0.03"}, "notes_on_the_results": {"doubts": ["It is 0.19 eV higher in rev-vdW-DF2 in the lowest pose found with no bond past the usual limit."]}, "run_times": ["a search for a fragment's poses with the learned potential PET-MAD (76 atoms): 797 s on 16 vCPUs (Intel Xeon).", "relaxations with a learned potential, and not DFT (76 atoms): 35 s on one shared H100.", "rev-vdW-DF2 relaxation of a slab, 5 runs (64 to 76 atoms): 78 to 847 s each on 16 vCPUs (AMD EPYC, Intel Xeon).", "rev-vdW-DF2 single point on a slab, with a search for lower electronic states, 3 runs (64 to 76 atoms): 122 to 1,188 s each on 16 vCPUs (AMD EPYC, Intel Xeon).", "r²SCAN+rVV10 single point on a slab, with a search for lower electronic states, 2 runs (64 to 76 atoms): 147 to 151 s each on 16 vCPUs (AMD EPYC).", "optB88-vdW single point on a slab, with a search for lower electronic states, 2 runs (64 to 76 atoms): 45 to 143 s each on 16 vCPUs (AMD EPYC, Intel Xeon).", "RPBE single point on a slab, with a search for lower electronic states, 2 runs (64 to 76 atoms): 29 to 190 s each on 16 vCPUs (AMD EPYC, Intel Xeon).", "rev-vdW-DF2 force constants of an adsorbate by finite differences in the DFT code, 2 runs (76 atoms): 3,826 to 4,216 s each on 16 vCPUs (Intel Xeon)."]}